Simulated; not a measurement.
{"formula": "Y2ScIn", "space_group": "Imm2", "property": "Bader charges", "method": {"name": "r²SCAN, with Bader's analysis of the density", "program": "our DFT code", "known_error": "In our tests on over 100 crystals, our DFT code's and VASP's mean charges of an element differed by 0.01 e in the median, and by about 0.3 e at most, in perchlorates, where our DFT code's match a calculation with all the electrons."}, "notes": ["A Bader charge is not an oxidation state: in a salt it's usually smaller, and in an alloy it also counts how the atoms share the space.", "Our own script averages the atoms' charges, and gives any maximum of the density on a bond between two like atoms of a non-metal or metalloid to those atoms.", "Electrons between the atoms, as in an electride, count as an atom's unless the density has a maximum there."], "caution": "Some of these results are doubtful; see the notes after them.", "values": {"mean_charges_e": {"Y": null, "Sc": null, "In": -2.12}, "mean_basin_volumes_Å3": {"Y": 22.1, "Sc": 21.7, "In": 40.8}, "electrons_outside_the_atoms_per_formula_unit": null}, "structure": {"cell": {"a": 3.797, "b": 5.234, "c": 11.214}, "sites": [["Y", "2a", 0, 0, 0], ["Y", "2b", 0, 0.5, 0.2215], ["Sc", "2a", 0, 0, 0.4447], ["In", "2b", 0, 0.5, 0.7352]], "relaxed_in": "r²SCAN", "starting_structure": "a calculated one from the Alexandria database"}, "ground_state": {"method": "r²SCAN", "program": "our DFT code", "energy_above_hull_meV_per_atom": 60, "magnetic_order": "none"}, "notes_on_the_results": {"notes": ["The density has maxima away from the nuclei, whose 0.54 electrons per formula unit belong to no atom.", "Some are so faint that a small change of the density could remove them. Y has +1.06 e with them and about +0.90 without and Sc has +0.53 e with them and about +0.32 without, so these charges are not settled.", "The basins leave out 4% of the cell, where the density is under 0.001 electrons per bohr³ or belongs to no atom.", "The remaining notes are on the crystal's structure and ground state.", "Another structure of this formula, one from Alexandria in space group P2_1/m, lies 17 meV per atom below the crystal."]}, "run_times": {"this_property": ["Our DFT code, r²SCAN single point with Bader charges (4 atoms, 1,944 k-points): 40 s on 4 vCPUs (AMD EPYC)."]}}